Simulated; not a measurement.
{"formula": "BeGeN2", "space_group": "Pna2_1", "property": "shifts of the vibrations at Γ with pressure", "method": {"name": "harmonic modes at Γ, from force constants by perturbation theory in r²SCAN, in cells with 2% less and more volume, with the shape and atoms relaxed", "program": "The DFT code, with our own scripts for the modes and their slopes", "known_error": "In our tests on 14 insulators without moments, half of 62 measured slopes, all under 10 cm⁻¹ per GPa, were met within 0.4, and nine in ten within 1.1."}, "notes": ["A Grüneisen parameter is −d ln ν/d ln V, and a slope is that times the frequency over the bulk modulus, both at zero pressure and 0 K.", "Polar modes are taken at their transverse frequencies.", "In our tests, two codes' Grüneisen parameters differed by up to 0.15 for lines above 170 cm⁻¹, and mostly by up to 0.4 for those from 90 to 150, and none under 90 was compared.", "The remaining notes are on the crystal's structure and ground state.", "The gap in r²SCAN is typically 20 to 30% too narrow, by our tests."], "structure": {"cell": {"a": 5.144, "b": 5.906, "c": 4.838}, "sites": [["Be", "4a", 0.0803, 0.1251, 0], ["Ge", "4a", 0.09, 0.6246, -0.0002], ["N", "4a", 0.0739, 0.1171, 0.366], ["N", "4a", 0.0892, 0.6326, 0.3856]], "relaxed_in": "r²SCAN", "starting_structure": "a calculated one from the Materials Project"}, "values": {"highest_mode_slope_cm-1_per_GPa": 4.0, "highest_mode_gruneisen_parameter": 1.0, "least_gruneisen_parameter_of_modes_from_50_cm-1": 0.04, "modes": [{"frequency_cm-1": 183, "symmetry": "A1", "allowed_in": "Raman and infrared", "gruneisen_parameter": 0.04, "slope_cm-1_per_GPa": 0.0, "kinetic_energy_and_motion": "Ge 87%"}, {"frequency_cm-1": 202, "symmetry": "B1", "allowed_in": "Raman and infrared", "gruneisen_parameter": 0.05, "slope_cm-1_per_GPa": 0.1, "kinetic_energy_and_motion": "Ge 79%, N 17%"}, {"frequency_cm-1": 203, "symmetry": "A2", "allowed_in": "Raman", "gruneisen_parameter": 0.38, "slope_cm-1_per_GPa": 0.4, "kinetic_energy_and_motion": "Ge 92%"}, {"frequency_cm-1": 205, "symmetry": "A2", "allowed_in": "Raman", "gruneisen_parameter": 0.07, "slope_cm-1_per_GPa": 0.1, "kinetic_energy_and_motion": "Ge 79%, N 17%"}, {"frequency_cm-1": 268, "symmetry": "A1", "allowed_in": "Raman and infrared", "gruneisen_parameter": 0.18, "slope_cm-1_per_GPa": 0.2, "kinetic_energy_and_motion": "Ge 89%"}, {"frequency_cm-1": 275, "symmetry": "B1", "allowed_in": "Raman and infrared", "gruneisen_parameter": 0.49, "slope_cm-1_per_GPa": 0.6, "kinetic_energy_and_motion": "Ge 82%"}, {"frequency_cm-1": 282, "symmetry": "B2", "allowed_in": "Raman and infrared", "gruneisen_parameter": 0.57, "slope_cm-1_per_GPa": 0.8, "kinetic_energy_and_motion": "Ge 84%"}, {"frequency_cm-1": 301, "symmetry": "B2", "allowed_in": "Raman and infrared", "gruneisen_parameter": 0.5, "slope_cm-1_per_GPa": 0.7, "kinetic_energy_and_motion": "Ge 94%"}, {"frequency_cm-1": 327, "symmetry": "A2", "allowed_in": "Raman", "gruneisen_parameter": 0.57, "slope_cm-1_per_GPa": 0.9, "kinetic_energy_and_motion": "Ge 88%"}, {"frequency_cm-1": 413, "symmetry": "A1", "allowed_in": "Raman and infrared", "gruneisen_parameter": 0.54, "slope_cm-1_per_GPa": 1.1, "kinetic_energy_and_motion": "N 63%, Be 32%"}, {"frequency_cm-1": 429, "symmetry": "B1", "allowed_in": "Raman and infrared", "gruneisen_parameter": 0.56, "slope_cm-1_per_GPa": 1.2, "kinetic_energy_and_motion": "N 43%, Be 30%, Ge 27%"}, {"frequency_cm-1": 439, "symmetry": "A2", "allowed_in": "Raman", "gruneisen_parameter": 0.72, "slope_cm-1_per_GPa": 1.5, "kinetic_energy_and_motion": "N 62%, Be 34%"}, {"frequency_cm-1": 444, "symmetry": "A1", "allowed_in": "Raman and infrared", "gruneisen_parameter": 0.58, "slope_cm-1_per_GPa": 1.2, "kinetic_energy_and_motion": "N 48%, Be 26%, Ge 26%"}, {"frequency_cm-1": 484, "symmetry": "B1", "allowed_in": "Raman and infrared", "gruneisen_parameter": 0.87, "slope_cm-1_per_GPa": 2.0, "kinetic_energy_and_motion": "N 69%, Be 22%"}, {"frequency_cm-1": 488, "symmetry": "B2", "allowed_in": "Raman and infrared", "gruneisen_parameter": 0.47, "slope_cm-1_per_GPa": 1.1, "kinetic_energy_and_motion": "N 50%, Ge 28%, Be 22%"}, {"frequency_cm-1": 493, "symmetry": "A2", "allowed_in": "Raman", "gruneisen_parameter": 0.74, "slope_cm-1_per_GPa": 1.8, "kinetic_energy_and_motion": "N 63%, Be 31%"}, {"frequency_cm-1": 577, "symmetry": "B2", "allowed_in": "Raman and infrared", "gruneisen_parameter": 1.49, "slope_cm-1_per_GPa": 4.1, "kinetic_energy_and_motion": "N 50%, Be 47%; stretches Be–N"}, {"frequency_cm-1": 602, "symmetry": "B2", "allowed_in": "Raman and infrared", "gruneisen_parameter": 1.28, "slope_cm-1_per_GPa": 3.7, "kinetic_energy_and_motion": "Be 64%, N 32%"}, {"frequency_cm-1": 612, "symmetry": "A1", "allowed_in": "Raman and infrared", "gruneisen_parameter": 0.89, "slope_cm-1_per_GPa": 2.6, "kinetic_energy_and_motion": "N 61%, Be 29%"}, {"frequency_cm-1": 616, "symmetry": "A2", "allowed_in": "Raman", "gruneisen_parameter": 0.97, "slope_cm-1_per_GPa": 2.9, "kinetic_energy_and_motion": "N 83%"}, {"frequency_cm-1": 629, "symmetry": "B1", "allowed_in": "Raman and infrared", "gruneisen_parameter": 1.37, "slope_cm-1_per_GPa": 4.1, "kinetic_energy_and_motion": "N 63%, Be 25%"}, {"frequency_cm-1": 632, "symmetry": "A1", "allowed_in": "Raman and infrared", "gruneisen_parameter": 2.1, "slope_cm-1_per_GPa": 6.3, "kinetic_energy_and_motion": "Be 59%, N 40%; stretches Be–N"}, {"frequency_cm-1": 640, "symmetry": "B2", "allowed_in": "Raman and infrared", "gruneisen_parameter": 1.69, "slope_cm-1_per_GPa": 5.2, "kinetic_energy_and_motion": "N 50%, Be 43%; stretches Be–N"}, {"frequency_cm-1": 641, "symmetry": "B1", "allowed_in": "Raman and infrared", "gruneisen_parameter": 1.98, "slope_cm-1_per_GPa": 6.1, "kinetic_energy_and_motion": "Be 58%, N 38%; stretches Be–N"}, {"frequency_cm-1": 643, "symmetry": "A2", "allowed_in": "Raman", "gruneisen_parameter": 1.97, "slope_cm-1_per_GPa": 6.1, "kinetic_energy_and_motion": "Be 54%, N 42%; stretches Be–N"}, {"frequency_cm-1": 645, "symmetry": "A1", "allowed_in": "Raman and infrared", "gruneisen_parameter": 2.21, "slope_cm-1_per_GPa": 6.8, "kinetic_energy_and_motion": "Be 80%, N 20%; stretches Be–N"}, {"frequency_cm-1": 655, "symmetry": "A2", "allowed_in": "Raman", "gruneisen_parameter": 1.99, "slope_cm-1_per_GPa": 6.2, "kinetic_energy_and_motion": "Be 86%; stretches Be–N"}, {"frequency_cm-1": 661, "symmetry": "B2", "allowed_in": "Raman and infrared", "gruneisen_parameter": 1.48, "slope_cm-1_per_GPa": 4.7, "kinetic_energy_and_motion": "N 65%, Be 31%; stretches Be–N"}, {"frequency_cm-1": 663, "symmetry": "B1", "allowed_in": "Raman and infrared", "gruneisen_parameter": 1.96, "slope_cm-1_per_GPa": 6.2, "kinetic_energy_and_motion": "Be 71%, N 26%; stretches Be–N"}, {"frequency_cm-1": 666, "symmetry": "A1", "allowed_in": "Raman and infrared", "gruneisen_parameter": 1.18, "slope_cm-1_per_GPa": 3.8, "kinetic_energy_and_motion": "N 98%; stretches Ge–N"}, {"frequency_cm-1": 674, "symmetry": "A2", "allowed_in": "Raman", "gruneisen_parameter": 1.64, "slope_cm-1_per_GPa": 5.3, "kinetic_energy_and_motion": "N 61%, Be 34%; stretches Be–N and Ge–N"}, {"frequency_cm-1": 677, "symmetry": "A1", "allowed_in": "Raman and infrared", "gruneisen_parameter": 1.85, "slope_cm-1_per_GPa": 6.0, "kinetic_energy_and_motion": "Be 56%, N 43%; stretches Be–N"}, {"frequency_cm-1": 680, "symmetry": "B1", "allowed_in": "Raman and infrared", "gruneisen_parameter": 1.34, "slope_cm-1_per_GPa": 4.4, "kinetic_energy_and_motion": "N 74%, Be 17%; stretches Ge–N and Be–N"}, {"frequency_cm-1": 703, "symmetry": "A2", "allowed_in": "Raman", "gruneisen_parameter": 1.21, "slope_cm-1_per_GPa": 4.1, "kinetic_energy_and_motion": "N 78%; stretches Ge–N"}, {"frequency_cm-1": 713, "symmetry": "B2", "allowed_in": "Raman and infrared", "gruneisen_parameter": 1.57, "slope_cm-1_per_GPa": 5.4, "kinetic_energy_and_motion": "N 51%, Be 47%; stretches Be–N"}, {"frequency_cm-1": 728, "symmetry": "B2", "allowed_in": "Raman and infrared", "gruneisen_parameter": 1.39, "slope_cm-1_per_GPa": 4.9, "kinetic_energy_and_motion": "N 88%; stretches Ge–N and Be–N"}, {"frequency_cm-1": 740, "symmetry": "A1", "allowed_in": "Raman and infrared", "gruneisen_parameter": 1.08, "slope_cm-1_per_GPa": 3.9, "kinetic_energy_and_motion": "N 88%; stretches Ge–N"}, {"frequency_cm-1": 744, "symmetry": "B1", "allowed_in": "Raman and infrared", "gruneisen_parameter": 1.2, "slope_cm-1_per_GPa": 4.3, "kinetic_energy_and_motion": "N 71%, Be 23%; stretches Ge–N"}, {"frequency_cm-1": 754, "symmetry": "B2", "allowed_in": "Raman and infrared", "gruneisen_parameter": 0.99, "slope_cm-1_per_GPa": 3.6, "kinetic_energy_and_motion": "N 88%; stretches Ge–N"}, {"frequency_cm-1": 758, "symmetry": "A1", "allowed_in": "Raman and infrared", "gruneisen_parameter": 0.94, "slope_cm-1_per_GPa": 3.4, "kinetic_energy_and_motion": "N 93%; stretches Ge–N"}, {"frequency_cm-1": 770, "symmetry": "A2", "allowed_in": "Raman", "gruneisen_parameter": 1.04, "slope_cm-1_per_GPa": 3.8, "kinetic_energy_and_motion": "N 89%; stretches Ge–N"}, {"frequency_cm-1": 788, "symmetry": "B1", "allowed_in": "Raman and infrared", "gruneisen_parameter": 0.91, "slope_cm-1_per_GPa": 3.5, "kinetic_energy_and_motion": "N 86%; stretches Ge–N"}, {"frequency_cm-1": 810, "symmetry": "B1", "allowed_in": "Raman and infrared", "gruneisen_parameter": 0.99, "slope_cm-1_per_GPa": 3.9, "kinetic_energy_and_motion": "N 76%, Be 20%; stretches Ge–N"}, {"frequency_cm-1": 821, "symmetry": "B2", "allowed_in": "Raman and infrared", "gruneisen_parameter": 0.93, "slope_cm-1_per_GPa": 3.7, "kinetic_energy_and_motion": "N 83%, Be 15%; stretches Ge–N"}, {"frequency_cm-1": 823, "symmetry": "A2", "allowed_in": "Raman", "gruneisen_parameter": 1.0, "slope_cm-1_per_GPa": 4.0, "kinetic_energy_and_motion": "N 77%, Be 20%; stretches Ge–N"}], "bulk_modulus_GPa": 208, "percent_change_of_axes_for_1_percent_of_volume": {"a": 0.32, "b": 0.35, "c": 0.33}}, "ground_state": {"method": "r²SCAN", "program": "dft", "energy_above_hull_meV_per_atom": 0, "magnetic_order": "none"}, "notes_on_the_results": {"notes": ["A separate calculation of its harmonic spectrum, by frozen waves, found no imaginary mode at its own wavevectors."]}, "run_times": {"this_property": ["r²SCAN relaxation in a fixed cell, 4 runs (16 atoms, 256 k-points): from 13 s (1 step) to 98 s (4 steps) on 4 vCPUs, summing to 3.6 min.", "r²SCAN relaxation in a fixed cell, 2 runs (16 atoms, 256 k-points, 2 steps): 11 to 12 s each on 16 vCPUs (AMD EPYC).", "r²SCAN DFPT Γ-point phonons with their ground state, 3 runs (16 atoms, 72 k-points): 22 to 25 s each on 16 vCPUs (AMD EPYC), summing to 70 s.", "Together these used 39 vCPU-minutes."]}}